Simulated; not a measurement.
{"formula": "Be2Si2As3P", "space_group": "C2", "property": "phonon spectrum", "method": {"name": "harmonic phonons by finite displacements in r²SCAN", "program": "The DFT code for the forces and phonopy 4.13 for the dynamical matrices, with our own scripts for the force constants, their interpolation and the sums", "known_error": "In our tests of r²SCAN on insulators without moments, the highest optical frequency at Γ, without any longitudinal shift, was typically 1.3% from the measured one (91 crystals) and the entropy at 298 K 1.2% (62), with nine in ten within about 6 and 4%, but one soft polar mode was 30% too low. Those tests had phonopy's usual interpolation, and not this one, which hasn't been tested against measurement. It's least sure for the softest sound waves, which it can make too stiff or too soft, and so for the displacements, above all in layers, chains or molecules."}, "notes": ["The force constants are from frozen waves at 6 distinct wavevectors, on a superlattice that is at least 10 Å across.", "The LO–TO splitting is from Born charges and ε∞ found by perturbation theory with r²SCAN.", "The optical frequencies at Γ are without the shift of the longitudinal modes.", "The sums over the modes are given whether or not the crystal survives to each temperature, and leave out anharmonicity and thermal expansion.", "An instability between the calculated wavevectors could be missed, as could a weak one to a uniform strain.", "The Debye temperature is that of a Debye spectrum with the same mean frequency, and can lie far from the usual one, which rests on the sound waves.", "Wavevectors q are in the reciprocal axes of the conventional cell.", "The remaining notes are on the crystal's structure and ground state.", "The gap in r²SCAN is typically 20 to 30% too narrow, by our tests."], "structure": {"cell": {"a": 11.766, "b": 5.283, "c": 5.275, "beta": 116.52}, "sites": [["Be", "4c", 0.1219, 0, 0.8638], ["Si", "4c", 0.1232, 0.5138, 0.379], ["As", "2a", 0, 0.2419, 0], ["As", "4c", 0.25, 0.2577, 0.7682], ["P", "2b", 0, 0.7697, 0.5]], "relaxed_in": "r²SCAN", "starting_structure": "a calculated one from the Open Quantum Materials Database"}, "values": {"has_imaginary_modes": false, "highest_frequency_cm-1": 575, "optical_frequencies_at_gamma_cm-1": [138, 139, 165, 183, 186, 187, 254, 254, 285, 388, 395, 408, 409, 443, 456, 498, 501, 527, 531, 561, 569], "highest_longitudinal_frequency_at_gamma_cm-1": 575, "frequencies_at_zone_boundary_cm-1": {"q = (1/2, 1/2, 1/2)": [97, 99, 105, 109, 116, 135, 162, 180, 204, 250, 270, 283, 400, 408, 413, 423, 454, 467, 510, 517, 519, 528, 558, 563], "q = (1, 0, 1/2)": [105, 125, 129, 140, 149, 157, 167, 178, 191, 239, 255, 258, 389, 393, 404, 424, 455, 457, 503, 504, 514, 534, 535, 555], "q = (1, 0, 0)": [106, 108, 117, 119, 132, 142, 152, 154, 172, 226, 279, 279, 391, 393, 400, 426, 451, 465, 499, 509, 543, 553, 567, 574], "q = (1/2, 1/2, 0)": [108, 125, 126, 140, 143, 155, 171, 184, 190, 239, 247, 263, 388, 396, 405, 420, 451, 461, 504, 508, 516, 522, 547, 549], "q = (0, 0, 1/2)": [115, 117, 135, 135, 140, 151, 180, 183, 192, 236, 243, 266, 391, 396, 402, 423, 443, 459, 511, 512, 512, 525, 543, 549]}, "dispersion_cm-1": {"(ζ, 0, 0)": {"ζ = 0": [0, 0, 0, 138, 139, 165, 185, 186, 187, 254, 255, 285, 392, 395, 408, 410, 443, 457, 499, 501, 531, 531, 569, 572], "ζ = 1/4*": [34, 34, 51, 137, 138, 160, 179, 179, 183, 258, 259, 280, 391, 394, 404, 416, 446, 458, 500, 506, 531, 531, 567, 573], "ζ = 1/2*": [66, 66, 99, 134, 134, 148, 166, 168, 174, 260, 268, 271, 390, 393, 401, 422, 450, 460, 503, 511, 533, 537, 566, 573], "ζ = 3/4*": [92, 92, 126, 127, 136, 137, 155, 157, 166, 240, 276, 276, 390, 393, 400, 425, 451, 464, 501, 510, 540, 548, 566, 574], "ζ = 1": [106, 108, 117, 119, 132, 142, 152, 154, 172, 226, 279, 279, 391, 393, 400, 426, 451, 465, 499, 509, 543, 553, 567, 574]}, "(0, ζ, 0)": {"ζ = 0": [0, 0, 0, 138, 139, 165, 183, 186, 187, 254, 254, 285, 388, 395, 409, 412, 445, 456, 498, 503, 527, 545, 561, 571], "ζ = 1/4*": [66, 69, 94, 141, 149, 158, 160, 185, 199, 249, 254, 275, 387, 396, 410, 412, 450, 459, 499, 505, 521, 535, 554, 559], "ζ = 1/2*": [112, 115, 122, 129, 155, 169, 171, 182, 182, 243, 251, 256, 388, 397, 406, 420, 457, 459, 501, 508, 514, 524, 547, 551], "ζ = 3/4*": [112, 119, 127, 128, 136, 153, 157, 161, 184, 232, 266, 268, 390, 397, 398, 427, 453, 464, 501, 512, 527, 541, 557, 559], "ζ = 1": [106, 108, 117, 119, 132, 142, 152, 154, 172, 226, 279, 279, 391, 393, 400, 426, 451, 465, 499, 509, 543, 553, 567, 574]}, "(0, 0, ζ)": {"ζ = 0": [0, 0, 0, 138, 139, 165, 183, 186, 187, 254, 254, 285, 390, 395, 408, 413, 443, 457, 500, 501, 530, 531, 569, 572], "ζ = 1/8*": [35, 40, 56, 142, 143, 159, 172, 183, 195, 253, 256, 281, 390, 395, 406, 416, 443, 459, 501, 504, 528, 530, 563, 570], "ζ = 1/4*": [68, 77, 105, 141, 148, 157, 162, 177, 197, 250, 255, 271, 390, 394, 405, 419, 443, 462, 503, 509, 523, 528, 552, 563], "ζ = 3/8*": [95, 108, 132, 133, 149, 153, 171, 178, 194, 243, 247, 266, 391, 395, 403, 422, 443, 461, 507, 512, 517, 525, 544, 554], "ζ = 1/2": [115, 117, 135, 135, 140, 151, 180, 183, 192, 236, 243, 266, 391, 396, 402, 423, 443, 459, 511, 512, 512, 525, 543, 549]}}, "density_of_states": {"bin_width_cm-1": 40, "percent_of_modes": [0, 1, 9, 16, 9, 2, 12, 0, 0, 8, 9, 8, 10, 13, 1]}, "mean_frequency_cm-1": 323, "mean_frequency_by_element_cm-1": {"Be": 494, "Si": 358, "As": 188, "P": 314}, "debye_temperature_of_the_mean_frequency_K": 619, "widest_gap_cm-1": 101, "branch_groups": [{"branches": 12, "range_cm-1": [0, 286], "kinetic_energy_percent": {"As": 67, "P": 16, "Si": 13}}, {"branches": 4, "range_cm-1": [387, 431], "kinetic_energy_percent": {"Si": 79, "As": 18}}, {"branches": 2, "range_cm-1": [443, 467], "kinetic_energy_percent": {"Si": 57, "P": 32}}, {"branches": 6, "range_cm-1": [498, 575], "kinetic_energy_percent": {"Be": 87}}], "zero_point_energy_meV_per_atom": 60.0, "vibrational_free_energy_meV_per_atom": {"50 K": 60, "100 K": 58, "200 K": 49, "298 K": 31, "600 K": -60, "1000 K": -238}, "vibrational_entropy_J_per_K_mol_atoms": {"50 K": 1.2, "100 K": 5.1, "200 K": 13.6, "298 K": 20.8, "600 K": 36.2, "1000 K": 48.4}, "isochoric_heat_capacity_J_per_K_mol_atoms": {"50 K": 3.1, "100 K": 8.5, "200 K": 16.1, "298 K": 19.9, "600 K": 23.5, "1000 K": 24.4}, "isochoric_specific_heat_at_298_K_J_per_g_K": 0.483, "mean_on_site_force_constant_N_per_m": {"Be": 136, "Si": 235, "As": 202, "P": 213}, "rms_displacement_along_one_axis_at_298_K_Å": {"Be": 0.088, "Si": 0.074, "As": 0.072, "P": 0.073}, "rms_displacement_along_one_axis_at_0_K_Å": {"Be": 0.066, "Si": 0.046, "As": 0.039, "P": 0.046}, "rms_displacement_by_axis_at_298_K_Å": {"Be": {"a": 0.088, "b": 0.088, "c": 0.088}, "Si": {"a": 0.073, "b": 0.074, "c": 0.074}, "As": {"a": 0.072, "b": 0.073, "c": 0.072}, "P": {"a": 0.072, "b": 0.073, "c": 0.073}}}, "ground_state": {"method": "r²SCAN", "program": "dft", "energy_above_hull_meV_per_atom": 4, "magnetic_order": "none"}, "notes_on_the_results": {"notes": ["For the interpolation, each force constant, apart from the dipoles' part, which is summed by Ewald's method, is shared among its pair's periodic images, with weights that fall as the seventh power of their distance, and the shares are then adjusted to meet Born and Huang's conditions of rotational invariance and zero stress. That leaves the modes at the superlattice's own wavevectors as they were calculated.", "The zone's boundary is listed only where a wave doubles the cell. The softest mode there has 83% of its kinetic energy on As and 13% on Si.", "The dispersion's lines are in the reciprocal axes of the conventional cell, and run from Γ up to the wave that doubles the primitive cell. A point with * is interpolated, which is least sure for the lowest branches, and can make a real mode imaginary, or an imaginary one real. At ζ = 0 the longitudinal modes have their shift for that direction."]}, "run_times": {"this_property": ["r²SCAN single point, 27 runs (8 atoms, 192 k-points): 18 to 27 s each on 4 vCPUs (AMD EPYC), summing to 10 min.", "r²SCAN single point, 87 runs (16 atoms, 96 k-points): 11 to 23 s each on 16 vCPUs, summing to 21 min.", "r²SCAN DFPT permittivity and Born charges with their ground state (8 atoms, 147 k-points, 9×9×9 k-mesh for the density and further k-points of its own for the field's response): 72 s on 16 vCPUs (AMD EPYC).", "phonopy, phonon spectrum and thermal properties from given force constants (8 atoms): 4 s on 4 vCPUs (AMD EPYC).", "phonopy, phonon spectrum and thermal properties from given force constants (8 atoms): 21 s on 1 vCPU (Intel Xeon).", "phonopy, phonon density of states from given force constants (8 atoms): 9 s on 1 vCPU (Intel Xeon).", "phonopy, phonon dispersion from given force constants (8 atoms): 1 s on 1 vCPU (Intel Xeon).", "Together these used 6.7 vCPU-hours."]}}